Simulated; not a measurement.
{"formula": "BaSr3F8", "space_group": "Pm-3m", "property": "point defect", "of": {"defect": "La on Sr's site"}, "method": {"name": "r²SCAN supercell at one k-point, searched from several starting structures in PBEsol, corrected for its size, and set against HSE06's band edges", "program": "VASP 6.6.1, with our DFT code for the band edges and the permittivity, and pydefect 0.10.1 for the correction"}, "notes": ["Charges from +1 to −1 were calculated, in a supercell of 48 atoms whose images lie 10.2 Å apart. There, at one mean-value k-point, away from Γ, VASP relaxed eleven defect structures with PBEsol, and then, with r²SCAN, the best at each charge that the defect held. A relaxation stops, often at its first step in the second functional, once it is predicted to gain under 4 meV more in the first or 8 meV in the second, and that gain is counted. One that runs out of steps may have up to 50 meV left. The size correction (after Kumagai and Oba) uses a static permittivity of 7.0.", "Where La has a partly filled d or f shell, its levels are less sure, since r²SCAN misplaces such a shell.", "The remaining notes are on the crystal's structure and ground state.", "The gap of a halide in r²SCAN is typically 25 to 35% too narrow, by our tests."], "caution": "Some of these results are doubtful; see the notes after them.", "values": {"host_band_gap_eV": 8.62, "stable_charges": [1, 0], "further_charges_may_be_stable": true, "transition_levels": [{"charges": "+1/0", "above_valence_band_eV": null, "below_conduction_band_eV": null}], "formation_energy_with_fermi_level_at_valence_band_top_eV": {"+1": -7.07, "0": null}, "formation_energy_with_fermi_level_in_mid_gap_eV": -2.76, "growth_for_these_energies": {"favours_the_defect": "most", "chemical_potentials_from_elements_at_0_K_eV": {"La": 0.0, "Sr": -0.62}, "in_equilibrium_with": ["the phases into which the crystal would decompose, in its place", "elemental La", "solid BaF₂ from the Materials Project", "solid SrF₂ from the Materials Project", "solid Ba₄La₃F₁₇ (structure by analogy)"]}, "unpaired_electrons": {"+1": 0, "0": 1}}, "structure": {"cell": {"a": 5.894}, "sites": [["Ba", "1a", 0, 0, 0], ["Sr", "3c", 0, 0.5, 0.5], ["F", "8g", 0.2574, 0.2574, 0.2574]], "relaxed_in": "r²SCAN", "starting_structure": "a calculated one from the Alexandria database"}, "ground_state": {"method": "r²SCAN", "program": "our DFT code", "energy_above_hull_meV_per_atom": 14, "magnetic_order": "none"}, "notes_on_the_results": {"notes": ["Aligned by the mean electrostatic potential, HSE06's valence-band top lies 1.02 eV below r²SCAN's, and its conduction-band bottom 0.39 eV above r²SCAN's, whose gap is 7.22 eV with the supercell's settings. Unless it is said below, a deep level stays put while those edges move, so its depth changes by that edge's shift.", "It isn't known whether the defect can turn negative.", "At a charge of +1, it has 8 F at 2.45 Å, where Sr had 8 F at 2.53 Å. At a charge of 0 the defect has the localised electron. 99% of its orbital is on one La. The La's 8 bonds to F, of 2.45 Å, lengthen by 0.17 Å.", "These energies put the crystal 14 meV per atom above its competing phases of other formulas, which is within the functional's error, so it is taken as level with them, which narrows the chemical potentials' range or fixes them.", "The following capture's numbers are only for information, and aren't settled, since the energy of one of its two charges isn't. At a charge of 0 the defect can capture a hole from the valence-band top, which frees 6.14 eV. The atoms then move, by 2.3 amu^½ Å in mass-weighted distance, and give 1.90 eV to phonons, so the emission peaks at 4.25 eV. Of that relaxation, 0.76 eV is the correction for the cell's size, mostly for the ions' polarisation beyond it. The motion and its forces are only those within the cell. By the forces that set off that motion, the phonons' mean energy is 41 meV, and so the Huang–Rhys factor is 46. That makes the band 0.66 eV wide at half its height in the cold, and 0.81 eV at 300 K. The two states' parabolas cross 2.4 eV up, which is the classical barrier to capture without light. Any error in HSE06's gap passes into these energies.", "At a charge of 0 the electron settles on La, whose empty 4f levels r²SCAN puts too low, so that charge's energy and levels aren't settled.", "These numbers aren't settled, and are only for information. With the Fermi level at the valence-band top, the formation energy came out at −0.93 eV at a charge of 0. A localised carrier's energy is from an orbital of the distorted cell without it, and moves with its band edge from r²SCAN to HSE06. Counted from the valence-band top, the runs put the level (+1/0) at 6.14 eV.", "With the Fermi level at the valence-band top, the formation energy is 9.22 eV at a charge of −1. By these runs that charge is never stable, and in a larger cell the defect may not keep it.", "F₂ is taken as no richer than at 1000 K and 1 bar, and all else is at 0 K. With the Fermi level less than 7.07 eV above the valence-band top its energy is below zero, so it would form until it had pushed the Fermi level back.", "Only the nearest neighbours are listed, so longer bonds may be left out. HSE06 often makes so wide a gap too narrow, by a few tenths of an eV or, in the widest, by over 2 eV, so levels may lie further from one edge or both than is given, and one just inside the true gap may be missed. The edges' error also passes into the formation energies of charged states, and of those with a shallow or localised carrier."], "on_the_method": {"known_error": "Twenty donors' levels were 0.15 eV from measured ones on average, but the seven deeper than 0.1 eV were 0.4 off and the worst 1.4; formation energies were 0.5 eV off for Schottky and Frenkel pairs, nearly all in halides, and a like calculation of neutral oxygen vacancies was 0.8 eV off."}}, "run_times": {"this_property": ["Our DFT code, r²SCAN single point (12 atoms, 54 k-points): 6 s on 4 vCPUs (AMD EPYC).", "Our DFT code, HSE06 single point (12 atoms, 32 k-points): 12 s on 16 vCPUs (AMD EPYC).", "Our DFT code, r²SCAN single point with band energies (12 atoms, 5×5×5 k-mesh, bands at 4 k-points): 7 s on 4 vCPUs (AMD EPYC).", "Our DFT code, r²SCAN DFPT Γ-point phonons, permittivity and Born charges with their ground state (12 atoms, 54 k-points, further k-points of its own for the field's response): 15 s on 16 vCPUs (AMD EPYC).", "pydefect, finite-size charge corrections, 17 runs: 2 to 3 s each on 4 vCPUs (AMD EPYC), summing to 43 s.", "Its runs, timed or not, include those on the perfect crystal, and any on an element, but not those behind its hull of competing phases."]}}